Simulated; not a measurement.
{"material": "Nb₃In on GaAs(110)", "family": "metallic compounds on III–V and II–VI semiconductors", "design": {"semiconductor": "GaAs", "face": "(110)", "contact": "Nb3In"}, "name": "Nb₃In on GaAs(110)", "semiconductor": "GaAs", "semiconductor_face": "(110)", "contact": "Nb3In", "contact_structure": "relaxed from COD 1538629", "contact_space_group": "Pm-3n", "spin": "none, so any magnetic order is left out", "terminating_element": null, "segregated_element": null, "method": "Periodic cells of alternating semiconductor and contact, each with two interfaces and its own orientation of the contact, which takes the strain. The learned potential PET-MAD chose each cell's endings and arrangement. Our DFT code then relaxed all but the semiconductor's middle in r²SCAN (PAW, 480 eV). A barrier joins r²SCAN's Fermi level to the bulk's HSE06 band edges through the electrostatic potential in that middle, with spin–orbit coupling in the valence edge. It and the interface energy are means of the cell's two interfaces. The interface energy is against the bulk semiconductor and the strained contact, whose strain energy is the learned potential's, at the chemical potentials given, and against the pure element for any added atoms. A relaxation has settled once its forces are under 0.12 eV/Å and the next step promises under 0.03 eV, or once they are under 0.35 eV/Å and two steps have gained under 0.03 eV.", "check_against_measurements": {"summary": "This method failed its comparison with measurements on such contacts. Against 47 published barriers of cleanly laid contacts on III–V crystals, nearly all pure metals and two on an antimony-covered face, it was 0.30 eV off (root mean square), and 0.19 eV too low on average. The difference between two contacts on one crystal was 0.22 eV off, which is worse than the 0.17 eV of predicting none, though the difference between two semiconductors under one metal did beat that. These compounds, the ordered alloys and interface energies are unchecked. So these values are this method's, and aren't known to be a real contact's.", "properties": {}}, "notes": ["arsenic's chemical potential is against its layers as r²SCAN relaxed them, which lie much further apart than in grey arsenic", "every interface is clean and at 0 K; the search lets the outer 3 to 4 Å of each crystal mix, which for a reactive metal can take up most or all of the contact, as that may be only 11 Å thick", "the search is short and can miss the lowest arrangement, and the barriers have no image lowering or band bending", "the k-mesh is shifted to leave out the zone's centre, so states at a band's very edge aren't sampled; a negative barrier means that the Fermi level lies in the band, and its size is rough", "VASP supplied the band edges' small steps from the k-mesh to the true extrema, and the spin–orbit shift"], "caution": "Some of these results are doubtful; see the notes after them.", "electron_barrier_eV": 0.45, "hole_barrier_eV": 0.78, "hse06_band_gap_eV": 1.23, "interface_energy_J_per_m2": 0.5, "values_are": "means over the cells", "cells_without_a_result": 0, "barrier_standard_error_eV": 0.07, "barrier_standard_error_is": "from the 0.14 eV by which such a contact's cells usually scatter", "chemical_potentials_against_the_elements_eV": {"Ga": -0.45, "As": -0.45, "Nb": -0.03, "In": -0.1}, "cells": [{"contact_face": "(210)", "contact_strains_percent": [6.8, 1.4], "area_angstrom2": 68.2, "formula": "As38Ga36In10Nb32", "electron_barrier_eV": 0.37, "hole_barrier_eV": 0.85, "interface_energy_J_per_m2": 0.49, "rough_electron_barriers_at_the_semiconductors_upper_and_lower_faces_from_the_field_in_its_middle_eV": [0.49, 0.25], "k_mesh": [6, 2, 1], "largest_force_eV_per_angstrom": 0.046, "relaxation_settled": true, "thickest_mixed_layer_angstrom": 0.3, "contact_atoms": 42, "contact_atoms_over_3.6_angstrom_from_the_semiconductors": 23, "structure_from_the_learned_potential": {"lattice_angstrom": [[0.0, 5.671, 0.0], [-12.029, 0.0, 0.0], [-2.8, -0.623, 36.249]], "species": ["In", "Nb", "In", "Nb", "Nb", "Nb", "Nb", "Nb", "In", "Nb", "As", "Ga", "Ga", "Nb", "Ga", "As", "As", "As", "As", "Ga", "As", "Ga", "Ga", "Ga", "Ga", "Ga", "As", "As", "As", "Ga", "As", "Ga", "As", "Ga", "As", "Ga", "As", "Ga", "As", "Ga", "As", "Ga", "As", "Ga", "As", "Ga", "As", "Ga", "As", "Ga", "As", "Ga", "As", "Ga", "As", "Ga", "As", "Ga", "As", "Ga", "As", "Ga", "As", "Ga", "As", "Ga", "As", "Ga", "As", "Ga", "As", "As", "As", "As", "Ga", "Ga", "Ga", "Ga", "Ga", "As", "Ga", "As", "As", "As", "As", "Nb", "Nb", "Nb", "In", "Nb", "Nb", "Nb", "In", "Nb", "Nb", "In", "Nb", "Nb", "Nb", "Nb", "In", "Nb", "Nb", "Nb", "In", "Nb", "Nb", "Nb", "In", "Nb", "Nb", "Nb", "In", "Nb", "Nb", "Nb"], "cartesian_positions_angstrom": [[-10.832, 5.246, -15.561], [-3.656, 5.132, -15.071], [-2.384, 2.167, -14.633], [-8.459, 3.792, -14.426], [-5.31, 2.501, -14.471], [-11.466, 2.475, -14.33], [-8.544, 1.018, -14.346], [-1.26, 5.107, -14.001], [-6.032, 5.375, -13.495], [-10.737, 5.418, -12.667], [-3.512, 3.921, -12.658], [-6.898, 2.307, -12.388], [-9.743, 2.479, -12.278], [-3.896, 1.188, -12.206], [-1.031, 1.336, -12.169], [-8.301, 4.945, -12.047], [-0.387, 3.695, -11.946], [-5.934, 1.606, -10.165], [-9.949, 1.475, -10.008], [-4.057, 5.316, -10.132], [-2.134, 1.25, -9.944], [-11.988, 5.607, -10.071], [-7.887, 5.837, -9.812], [-1.994, 2.813, -8.037], [-6.0, 2.813, -8.018], [-10.055, 2.87, -7.988], [-0.007, 4.262, -8.032], [-4.026, 4.199, -8.006], [-7.996, 4.233, -8.001], [0.0, 0.0, -6.015], [-2.005, 1.418, -6.015], [-8.019, 0.0, -6.015], [-10.024, 1.418, -6.015], [-4.01, 0.0, -6.015], [-6.015, 1.418, -6.015], [-10.024, 2.835, -4.01], [0.0, 4.253, -4.01], [-6.015, 2.835, -4.01], [-8.019, 4.253, -4.01], [-2.005, 2.835, -4.01], [-4.01, 4.253, -4.01], [-8.019, 0.0, -2.005], [-10.024, 1.418, -2.005], [-4.01, 0.0, -2.005], [-6.015, 1.418, -2.005], [0.0, 0.0, -2.005], [-2.005, 1.418, -2.005], [-6.015, 2.835, 0.0], [-8.019, 4.253, 0.0], [-2.005, 2.835, 0.0], [-4.01, 4.253, 0.0], [-10.024, 2.835, 0.0], [-12.029, 4.253, 0.0], [-4.01, 0.0, 2.005], [-6.015, 1.418, 2.005], [0.0, 0.0, 2.005], [-2.005, 1.418, 2.005], [-8.019, 0.0, 2.005], [-10.024, 1.418, 2.005], [-2.005, 2.835, 4.01], [-4.01, 4.253, 4.01], [-10.024, 2.835, 4.01], [-12.029, 4.253, 4.01], [-6.015, 2.835, 4.01], [-8.019, 4.253, 4.01], [0.0, 0.0, 6.015], [-2.005, 1.418, 6.015], [-8.019, 0.0, 6.015], [-10.024, 1.418, 6.015], [-4.01, 0.0, 6.015], [-6.015, 1.418, 6.015], [-3.996, 4.242, 8.0], [-8.03, 4.264, 8.007], [-0.008, 4.274, 8.043], [-10.056, 2.868, 7.986], [-6.036, 2.869, 8.022], [-1.952, 2.802, 8.062], [-4.06, 5.934, 9.788], [-8.074, 5.824, 9.87], [-10.114, 1.502, 10.002], [-11.805, 5.421, 10.222], [-6.117, 1.624, 10.253], [-1.949, 1.444, 10.252], [-4.266, 4.151, 11.447], [-8.593, 4.352, 11.858], [-1.682, 4.939, 12.07], [-9.088, 1.614, 12.458], [-6.388, 0.27, 12.637], [-0.124, 2.156, 12.53], [-6.298, 3.075, 12.667], [-3.164, 2.044, 12.605], [-11.129, 4.901, 13.072], [-3.937, 4.846, 13.966], [-8.707, 4.648, 14.431], [-1.396, 0.434, 14.675], [-7.527, 1.764, 14.958], [-4.591, 1.912, 14.836], [-1.589, 3.27, 14.797], [-10.475, 1.721, 14.843], [-6.38, 4.606, 15.445], [-11.194, 4.57, 15.99], [-3.916, 4.52, 16.766], [-11.762, 1.751, 17.117], [-8.821, 0.31, 17.185], [-2.696, 1.717, 17.121], [-8.847, 3.159, 17.221], [-5.692, 1.714, 17.273], [-1.548, 4.557, 17.734], [-6.395, 4.545, 18.316], [-11.238, 4.548, 18.971], [-7.072, 1.721, 19.385], [-3.944, 0.258, 19.382], [-10.062, 1.68, 19.543], [-3.943, 3.152, 19.498], [-1.007, 1.782, 19.588], [-8.865, 4.516, 19.916]]}, "structure_relaxed_in_r2scan": {"lattice_angstrom": [[0.0, 5.671, 0.0], [-12.029, 0.0, 0.0], [-2.843, -0.582, 36.173]], "species": ["In", "Nb", "In", "Nb", "Nb", "Nb", "Nb", "Nb", "In", "Nb", "As", "Ga", "Ga", "Nb", "Ga", "As", "As", "As", "As", "Ga", "As", "Ga", "Ga", "Ga", "Ga", "Ga", "As", "As", "As", "Ga", "As", "Ga", "As", "Ga", "As", "Ga", "As", "Ga", "As", "Ga", "As", "Ga", "As", "Ga", "As", "Ga", "As", "Ga", "As", "Ga", "As", "Ga", "As", "Ga", "As", "Ga", "As", "Ga", "As", "Ga", "As", "Ga", "As", "Ga", "As", "Ga", "As", "Ga", "As", "Ga", "As", "As", "As", "As", "Ga", "Ga", "Ga", "Ga", "Ga", "As", "Ga", "As", "As", "As", "As", "Nb", "Nb", "Nb", "In", "Nb", "Nb", "Nb", "In", "Nb", "Nb", "In", "Nb", "Nb", "Nb", "Nb", "In", "Nb", "Nb", "Nb", "In", "Nb", "Nb", "Nb", "In", "Nb", "Nb", "Nb", "In", "Nb", "Nb", "Nb"], "cartesian_positions_angstrom": [[-10.811, 5.232, -15.456], [-3.613, 5.131, -14.974], [-2.361, 2.248, -14.605], [-8.454, 3.777, -14.365], [-5.284, 2.54, -14.386], [-11.448, 2.384, -14.242], [-8.514, 1.024, -14.331], [-1.247, 5.166, -13.904], [-6.01, 5.405, -13.465], [-10.738, 5.594, -12.48], [-3.492, 3.923, -12.562], [-6.916, 2.33, -12.357], [-9.723, 2.656, -12.202], [-3.803, 1.218, -12.221], [-1.067, 1.423, -12.12], [-8.261, 5.068, -12.059], [-0.342, 3.752, -11.866], [-5.903, 1.59, -10.166], [-9.905, 1.476, -10.019], [-4.06, 5.266, -10.161], [-2.159, 1.214, -9.894], [-12.015, 5.642, -10.009], [-7.85, 5.841, -9.797], [-2.015, 2.813, -8.038], [-5.997, 2.807, -8.028], [-10.063, 2.872, -7.992], [-0.016, 4.252, -8.007], [-4.032, 4.207, -7.996], [-8.001, 4.221, -7.996], [0.0, 0.0, -6.015], [-2.005, 1.418, -6.015], [-8.019, 0.0, -6.015], [-10.024, 1.418, -6.015], [-4.01, 0.0, -6.015], [-6.015, 1.418, -6.015], [-10.024, 2.835, -4.01], [0.0, 4.253, -4.01], [-6.015, 2.835, -4.01], [-8.019, 4.253, -4.01], [-2.005, 2.835, -4.01], [-4.01, 4.253, -4.01], [-8.019, 0.0, -2.005], [-10.024, 1.418, -2.005], [-4.01, 0.0, -2.005], [-6.015, 1.418, -2.005], [0.0, 0.0, -2.005], [-2.005, 1.418, -2.005], [-6.015, 2.835, 0.0], [-8.019, 4.253, 0.0], [-2.005, 2.835, 0.0], [-4.01, 4.253, 0.0], [-10.024, 2.835, 0.0], [-12.029, 4.253, 0.0], [-4.01, 0.0, 2.005], [-6.015, 1.418, 2.005], [0.0, 0.0, 2.005], [-2.005, 1.418, 2.005], [-8.019, 0.0, 2.005], [-10.024, 1.418, 2.005], [-2.005, 2.835, 4.01], [-4.01, 4.253, 4.01], [-10.024, 2.835, 4.01], [-12.029, 4.253, 4.01], [-6.015, 2.835, 4.01], [-8.019, 4.253, 4.01], [0.0, 0.0, 6.015], [-2.005, 1.418, 6.015], [-8.019, 0.0, 6.015], [-10.024, 1.418, 6.015], [-4.01, 0.0, 6.015], [-6.015, 1.418, 6.015], [-3.998, 4.239, 7.972], [-8.034, 4.265, 8.003], [0.004, 4.254, 8.019], [-10.041, 2.849, 8.006], [-6.048, 2.861, 8.033], [-1.95, 2.803, 8.072], [-4.074, 5.902, 9.783], [-8.07, 5.783, 9.925], [-10.124, 1.476, 10.002], [-11.798, 5.365, 10.222], [-6.104, 1.606, 10.226], [-1.927, 1.401, 10.213], [-4.276, 4.137, 11.441], [-8.706, 4.336, 11.873], [-1.68, 4.925, 12.108], [-9.157, 1.608, 12.493], [-6.433, 0.304, 12.676], [-0.152, 2.101, 12.483], [-6.368, 3.105, 12.664], [-3.222, 1.988, 12.567], [-11.17, 4.821, 13.069], [-3.969, 4.856, 13.95], [-8.702, 4.735, 14.427], [-1.428, 0.444, 14.647], [-7.534, 1.786, 14.973], [-4.549, 1.952, 14.785], [-1.535, 3.278, 14.77], [-10.502, 1.712, 14.837], [-6.416, 4.546, 15.447], [-11.195, 4.631, 16.011], [-3.863, 4.517, 16.744], [-11.75, 1.839, 17.062], [-8.813, 0.335, 17.201], [-2.684, 1.735, 17.101], [-8.806, 3.224, 17.258], [-5.676, 1.855, 17.254], [-1.604, 4.57, 17.73], [-6.356, 4.646, 18.32], [-11.265, 4.54, 18.957], [-7.104, 1.764, 19.368], [-3.926, 0.31, 19.401], [-10.082, 1.734, 19.524], [-3.94, 3.218, 19.448], [-1.027, 1.846, 19.599], [-8.848, 4.595, 19.871]]}}, {"contact_face": "(100)", "contact_strains_percent": [6.8, 0.7], "area_angstrom2": 91.0, "formula": "As52Ga52In15Nb48", "electron_barrier_eV": 0.43, "hole_barrier_eV": 0.79, "interface_energy_J_per_m2": 0.54, "rough_electron_barriers_at_the_semiconductors_upper_and_lower_faces_from_the_field_in_its_middle_eV": [0.5, 0.36], "k_mesh": [6, 2, 1], "largest_force_eV_per_angstrom": 0.087, "relaxation_settled": true, "thickest_mixed_layer_angstrom": 2.1, "contact_atoms": 63, "contact_atoms_over_3.6_angstrom_from_the_semiconductors": 36, "structure_from_the_learned_potential": {"lattice_angstrom": [[0.0, 5.671, 0.0], [-16.039, 0.0, 0.0], [6.742, -0.039, 39.228]], "species": ["Nb", "Nb", "Nb", "As", "Nb", "Nb", "Nb", "In", "In", "Nb", "Nb", "Nb", "Nb", "Nb", "In", "Ga", "Ga", "As", "As", "Ga", "Ga", "As", "Ga", "As", "As", "Ga", "Ga", "As", "As", "Ga", "Ga", "Ga", "Ga", "Ga", "As", "As", "As", "As", "Ga", "As", "Ga", "As", "Ga", "As", "Ga", "As", "Ga", "As", "Ga", "As", "Ga", "As", "Ga", "As", "Ga", "As", "Ga", "As", "Ga", "As", "Ga", "As", "Ga", "As", "Ga", "As", "Ga", "As", "Ga", "As", "Ga", "As", "Ga", "As", "Ga", "As", "Ga", "As", "Ga", "As", "Ga", "As", "Ga", "As", "Ga", "As", "Ga", "As", "Ga", "As", "Ga", "As", "Ga", "As", "As", "As", "As", "As", "Ga", "Ga", "Ga", "Ga", "Ga", "Ga", "As", "As", "As", "As", "Ga", "Ga", "Nb", "Ga", "As", "As", "Ga", "As", "Ga", "Ga", "As", "Nb", "Nb", "Nb", "Nb", "Nb", "Nb", "Nb", "Nb", "Nb", "In", "In", "In", "Nb", "Nb", "Nb", "In", "In", "In", "Nb", "Nb", "Nb", "Nb", "Nb", "Nb", "Nb", "Nb", "Nb", "In", "In", "In", "Nb", "Nb", "Nb", "Nb", "Nb", "Nb", "Nb", "Nb", "Nb", "In", "In", "In", "Nb", "Nb", "Nb", "Nb", "Nb", "Nb"], "cartesian_positions_angstrom": [[-6.672, 4.791, -15.662], [-1.295, 4.791, -15.666], [-12.014, 4.794, -15.553], [-12.014, 1.888, -14.711], [-3.996, 3.339, -14.509], [-14.512, 3.381, -14.454], [-9.519, 3.382, -14.438], [-1.124, 1.941, -14.443], [-6.861, 1.942, -14.437], [-14.527, 0.545, -14.411], [-9.499, 0.547, -14.4], [-3.992, 0.58, -14.393], [-6.396, 4.772, -13.176], [-1.566, 4.77, -13.18], [-11.998, 4.692, -12.703], [-2.653, 2.116, -12.322], [-5.324, 2.111, -12.325], [-15.198, 4.779, -12.244], [-8.8, 4.77, -12.24], [-14.315, 2.186, -12.135], [-9.726, 2.187, -12.126], [-3.975, 4.729, -12.138], [-12.026, 5.61, -10.188], [-2.002, 1.354, -10.073], [-6.01, 1.356, -10.08], [-15.943, 5.67, -10.016], [-8.112, 5.672, -10.01], [-13.978, 1.451, -9.894], [-10.076, 1.452, -9.889], [-4.008, 5.641, -9.823], [-1.972, 2.795, -8.038], [-6.039, 2.793, -8.04], [-14.0, 2.903, -7.95], [-10.054, 2.905, -7.947], [-12.028, 4.319, -8.068], [-0.004, 4.241, -8.04], [-8.008, 4.24, -8.038], [-4.007, 4.146, -7.963], [-12.029, 0.0, -6.015], [-14.034, 1.418, -6.015], [-8.019, 0.0, -6.015], [-10.024, 1.418, -6.015], [-4.01, 0.0, -6.015], [-6.015, 1.418, -6.015], [0.0, 0.0, -6.015], [-2.005, 1.418, -6.015], [-10.024, 2.835, -4.01], [-12.029, 4.253, -4.01], [-6.015, 2.835, -4.01], [-8.019, 4.253, -4.01], [-2.005, 2.835, -4.01], [-4.01, 4.253, -4.01], [-14.034, 2.835, -4.01], [0.0, 4.253, -4.01], [-8.019, 0.0, -2.005], [-10.024, 1.418, -2.005], [-4.01, 0.0, -2.005], [-6.015, 1.418, -2.005], [0.0, 0.0, -2.005], [-2.005, 1.418, -2.005], [-12.029, 0.0, -2.005], [-14.034, 1.418, -2.005], [-6.015, 2.835, 0.0], [-8.019, 4.253, 0.0], [-2.005, 2.835, 0.0], [-4.01, 4.253, 0.0], [-14.034, 2.835, 0.0], [0.0, 4.253, 0.0], [-10.024, 2.835, 0.0], [-12.029, 4.253, 0.0], [-4.01, 0.0, 2.005], [-6.015, 1.418, 2.005], [0.0, 0.0, 2.005], [-2.005, 1.418, 2.005], [-12.029, 0.0, 2.005], [-14.034, 1.418, 2.005], [-8.019, 0.0, 2.005], [-10.024, 1.418, 2.005], [-2.005, 2.835, 4.01], [-4.01, 4.253, 4.01], [-14.034, 2.835, 4.01], [0.0, 4.253, 4.01], [-10.024, 2.835, 4.01], [-12.029, 4.253, 4.01], [-6.015, 2.835, 4.01], [-8.019, 4.253, 4.01], [0.0, 0.0, 6.015], [-2.005, 1.418, 6.015], [-12.029, 0.0, 6.015], [-14.034, 1.418, 6.015], [-8.019, 0.0, 6.015], [-10.024, 1.418, 6.015], [-4.01, 0.0, 6.015], [-6.015, 1.418, 6.015], [-8.03, 4.172, 7.954], [-12.03, 4.208, 7.984], [-0.002, 4.31, 8.08], [-3.999, 4.286, 8.108], [-14.098, 2.894, 7.961], [-10.029, 2.816, 7.991], [-5.967, 2.848, 8.006], [-1.983, 2.871, 8.011], [-8.095, 5.602, 9.864], [-12.108, 5.55, 9.964], [-1.912, 1.352, 9.918], [-6.134, 1.351, 9.952], [-13.985, 1.494, 9.947], [-10.057, 1.403, 10.009], [-4.004, 5.647, 10.231], [-15.932, 5.517, 10.311], [-12.121, 1.69, 11.997], [-1.308, 2.373, 12.069], [-13.002, 4.472, 12.113], [-7.647, 4.778, 12.158], [-6.72, 2.168, 12.201], [-2.346, 4.816, 12.284], [-14.791, 1.905, 12.306], [-9.49, 2.044, 12.38], [-4.013, 2.065, 12.483], [-15.815, 4.656, 12.959], [-4.985, 4.732, 13.017], [-10.461, 4.813, 13.09], [-13.387, 0.427, 14.296], [-8.042, 0.511, 14.346], [-8.035, 3.342, 14.407], [-2.734, 0.513, 14.465], [-13.415, 3.242, 14.453], [-2.689, 3.302, 14.526], [-0.074, 1.74, 14.622], [-10.801, 1.858, 14.624], [-5.438, 1.852, 14.699], [-5.262, 4.716, 15.622], [-10.621, 4.709, 15.631], [-15.987, 4.614, 15.663], [-2.612, 4.794, 17.054], [-13.302, 4.792, 16.992], [-7.944, 4.811, 16.984], [-3.882, 1.952, 17.077], [-14.593, 1.961, 17.061], [-9.249, 1.97, 17.028], [-6.716, 1.984, 17.163], [-1.336, 1.969, 17.148], [-12.057, 1.953, 17.144], [-5.289, 4.773, 18.402], [-15.957, 4.76, 18.357], [-10.623, 4.777, 18.347], [-5.263, 1.938, 19.649], [-15.939, 1.93, 19.669], [-10.611, 1.944, 19.65], [-2.585, 3.332, 19.641], [-13.28, 3.345, 19.614], [-7.951, 3.348, 19.6], [-2.586, 0.552, 19.647], [-13.276, 0.547, 19.609], [-7.952, 0.553, 19.613], [-5.265, 4.772, 20.879], [-15.974, 4.764, 20.913], [-10.604, 4.777, 20.915], [-2.624, 4.782, 22.236], [-13.285, 4.81, 22.207], [-7.906, 4.785, 22.214], [-3.904, 1.943, 22.22], [-14.57, 1.968, 22.257], [-9.197, 1.944, 22.204], [-6.631, 1.947, 22.217], [-1.335, 1.941, 22.21], [-11.992, 1.968, 22.245]]}, "structure_relaxed_in_r2scan": {"lattice_angstrom": [[0.0, 5.671, 0.0], [-16.039, 0.0, 0.0], [6.652, -0.042, 39.209]], "species": ["Nb", "Nb", "Nb", "As", "Nb", "Nb", "Nb", "In", "In", "Nb", "Nb", "Nb", "Nb", "Nb", "In", "Ga", "Ga", "As", "As", "Ga", "Ga", "As", "Ga", "As", "As", "Ga", "Ga", "As", "As", "Ga", "Ga", "Ga", "Ga", "Ga", "As", "As", "As", "As", "Ga", "As", "Ga", "As", "Ga", "As", "Ga", "As", "Ga", "As", "Ga", "As", "Ga", "As", "Ga", "As", "Ga", "As", "Ga", "As", "Ga", "As", "Ga", "As", "Ga", "As", "Ga", "As", "Ga", "As", "Ga", "As", "Ga", "As", "Ga", "As", "Ga", "As", "Ga", "As", "Ga", "As", "Ga", "As", "Ga", "As", "Ga", "As", "Ga", "As", "Ga", "As", "Ga", "As", "Ga", "As", "As", "As", "As", "As", "Ga", "Ga", "Ga", "Ga", "Ga", "Ga", "As", "As", "As", "As", "Ga", "Ga", "Nb", "Ga", "As", "As", "Ga", "As", "Ga", "Ga", "As", "Nb", "Nb", "Nb", "Nb", "Nb", "Nb", "Nb", "Nb", "Nb", "In", "In", "In", "Nb", "Nb", "Nb", "In", "In", "In", "Nb", "Nb", "Nb", "Nb", "Nb", "Nb", "Nb", "Nb", "Nb", "In", "In", "In", "Nb", "Nb", "Nb", "Nb", "Nb", "Nb", "Nb", "Nb", "Nb", "In", "In", "In", "Nb", "Nb", "Nb", "Nb", "Nb", "Nb"], "cartesian_positions_angstrom": [[-6.632, 4.764, -15.609], [-1.236, 4.764, -15.622], [-11.971, 4.758, -15.642], [-12.04, 1.896, -14.864], [-4.036, 3.342, -14.453], [-14.509, 3.364, -14.455], [-9.541, 3.367, -14.428], [-1.178, 1.922, -14.421], [-6.884, 1.922, -14.4], [-14.508, 0.576, -14.422], [-9.56, 0.571, -14.397], [-4.038, 0.583, -14.375], [-6.385, 4.759, -13.103], [-1.548, 4.756, -13.12], [-12.04, 4.682, -12.751], [-2.679, 2.168, -12.261], [-5.348, 2.148, -12.256], [-15.168, 4.807, -12.253], [-8.841, 4.801, -12.262], [-14.37, 2.16, -12.152], [-9.634, 2.146, -12.135], [-3.953, 4.785, -12.117], [-12.036, 5.579, -10.232], [-2.009, 1.362, -10.037], [-6.014, 1.344, -10.034], [-15.954, 5.665, -10.021], [-8.116, 5.655, -10.012], [-13.995, 1.442, -9.894], [-10.07, 1.433, -9.889], [-4.008, 5.645, -9.793], [-1.967, 2.804, -8.035], [-6.047, 2.798, -8.037], [-14.004, 2.901, -7.966], [-10.058, 2.899, -7.966], [-12.03, 4.324, -8.059], [-0.004, 4.249, -8.027], [-8.014, 4.24, -8.022], [-4.009, 4.141, -7.941], [-12.029, 0.0, -6.015], [-14.034, 1.418, -6.015], [-8.019, 0.0, -6.015], [-10.024, 1.418, -6.015], [-4.01, 0.0, -6.015], [-6.015, 1.418, -6.015], [0.0, 0.0, -6.015], [-2.005, 1.418, -6.015], [-10.024, 2.835, -4.01], [-12.029, 4.253, -4.01], [-6.015, 2.835, -4.01], [-8.019, 4.253, -4.01], [-2.005, 2.835, -4.01], [-4.01, 4.253, -4.01], [-14.034, 2.835, -4.01], [0.0, 4.253, -4.01], [-8.019, 0.0, -2.005], [-10.024, 1.418, -2.005], [-4.01, 0.0, -2.005], [-6.015, 1.418, -2.005], [0.0, 0.0, -2.005], [-2.005, 1.418, -2.005], [-12.029, 0.0, -2.005], [-14.034, 1.418, -2.005], [-6.015, 2.835, 0.0], [-8.019, 4.253, 0.0], [-2.005, 2.835, 0.0], [-4.01, 4.253, 0.0], [-14.034, 2.835, 0.0], [0.0, 4.253, 0.0], [-10.024, 2.835, 0.0], [-12.029, 4.253, 0.0], [-4.01, 0.0, 2.005], [-6.015, 1.418, 2.005], [0.0, 0.0, 2.005], [-2.005, 1.418, 2.005], [-12.029, 0.0, 2.005], [-14.034, 1.418, 2.005], [-8.019, 0.0, 2.005], [-10.024, 1.418, 2.005], [-2.005, 2.835, 4.01], [-4.01, 4.253, 4.01], [-14.034, 2.835, 4.01], [0.0, 4.253, 4.01], [-10.024, 2.835, 4.01], [-12.029, 4.253, 4.01], [-6.015, 2.835, 4.01], [-8.019, 4.253, 4.01], [0.0, 0.0, 6.015], [-2.005, 1.418, 6.015], [-12.029, 0.0, 6.015], [-14.034, 1.418, 6.015], [-8.019, 0.0, 6.015], [-10.024, 1.418, 6.015], [-4.01, 0.0, 6.015], [-6.015, 1.418, 6.015], [-8.03, 4.156, 7.939], [-12.038, 4.219, 8.003], [0.016, 4.3, 8.051], [-4.002, 4.281, 8.074], [-14.078, 2.862, 7.992], [-10.048, 2.816, 8.004], [-5.975, 2.83, 8.021], [-1.974, 2.898, 7.975], [-8.099, 5.595, 9.842], [-12.063, 5.462, 10.068], [-1.859, 1.403, 9.862], [-6.122, 1.324, 9.957], [-14.002, 1.418, 9.95], [-10.049, 1.396, 10.003], [-3.916, 5.749, 10.101], [-15.981, 5.469, 10.279], [-12.163, 1.661, 12.002], [-1.353, 2.431, 12.035], [-13.245, 4.377, 12.098], [-7.875, 4.814, 12.184], [-6.781, 2.179, 12.189], [-2.53, 4.893, 12.241], [-14.865, 1.837, 12.266], [-9.512, 2.144, 12.312], [-4.053, 2.129, 12.44], [-15.964, 4.651, 12.929], [-5.204, 4.691, 13.035], [-10.638, 4.794, 13.04], [-13.455, 0.401, 14.279], [-8.089, 0.519, 14.383], [-8.069, 3.325, 14.412], [-2.776, 0.518, 14.464], [-13.49, 3.206, 14.439], [-2.742, 3.329, 14.477], [-0.143, 1.732, 14.578], [-10.857, 1.835, 14.583], [-5.476, 1.849, 14.652], [-5.278, 4.723, 15.57], [-10.65, 4.679, 15.594], [-16.009, 4.602, 15.615], [-2.61, 4.789, 17.052], [-13.323, 4.793, 16.996], [-7.952, 4.794, 16.994], [-3.822, 1.944, 16.981], [-14.573, 1.992, 16.956], [-9.217, 1.979, 16.916], [-6.715, 1.954, 17.151], [-1.329, 1.994, 17.162], [-12.05, 1.936, 17.194], [-5.284, 4.75, 18.376], [-15.984, 4.683, 18.408], [-10.614, 4.738, 18.35], [-5.105, 1.926, 19.579], [-15.772, 1.879, 19.646], [-10.438, 1.908, 19.628], [-2.42, 3.306, 19.644], [-13.118, 3.294, 19.64], [-7.795, 3.305, 19.6], [-2.423, 0.558, 19.636], [-13.089, 0.558, 19.632], [-7.784, 0.567, 19.583], [-5.301, 4.754, 20.848], [-15.955, 4.702, 20.866], [-10.701, 4.717, 20.855], [-2.634, 4.797, 22.22], [-13.321, 4.816, 22.234], [-7.977, 4.818, 22.174], [-3.86, 2.01, 22.194], [-14.582, 2.02, 22.356], [-9.216, 2.048, 22.261], [-6.659, 1.922, 22.052], [-1.352, 1.914, 22.123], [-12.039, 1.937, 22.146]]}}, {"contact_face": "(100)", "contact_strains_percent": [6.8, 0.7], "area_angstrom2": 90.9, "formula": "As52Ga51In14Nb46", "electron_barrier_eV": 0.53, "hole_barrier_eV": 0.7, "interface_energy_J_per_m2": 0.63, "k_mesh": [4, 2, 1], "largest_force_eV_per_angstrom": 0.032, "relaxation_settled": true, "thickest_mixed_layer_angstrom": 2.5, "contact_atoms": 60, "contact_atoms_over_3.6_angstrom_from_the_semiconductors": 32, "structure_from_the_learned_potential": {"lattice_angstrom": [[-8.019, 0.0, 0.0], [-4.01, -11.341, 0.0], [-1.047, -3.292, 38.544]], "species": ["Nb", "Nb", "Nb", "Nb", "Ga", "Nb", "Nb", "Nb", "In", "In", "Nb", "Nb", "As", "Nb", "Ga", "Nb", "As", "Ga", "As", "As", "Ga", "Nb", "As", "As", "As", "Ga", "Ga", "As", "Ga", "Ga", "Ga", "Ga", "Ga", "Ga", "As", "As", "As", "As", "Ga", "As", "Ga", "As", "Ga", "As", "Ga", "As", "Ga", "As", "Ga", "As", "Ga", "As", "Ga", "As", "Ga", "As", "Ga", "As", "Ga", "As", "Ga", "As", "Ga", "As", "Ga", "As", "Ga", "As", "Ga", "As", "Ga", "As", "Ga", "As", "Ga", "As", "Ga", "As", "Ga", "As", "Ga", "As", "Ga", "As", "Ga", "As", "Ga", "As", "Ga", "As", "Ga", "As", "Ga", "As", "As", "As", "As", "As", "Ga", "Ga", "Ga", "Ga", "As", "Ga", "Ga", "Ga", "Ga", "As", "As", "As", "Ga", "As", "As", "As", "As", "Ga", "Nb", "Ga", "In", "Nb", "In", "Nb", "In", "Nb", "Nb", "Nb", "Nb", "Nb", "Nb", "Nb", "In", "In", "In", "Nb", "Nb", "Nb", "Nb", "Nb", "Nb", "Nb", "Nb", "Nb", "Nb", "Nb", "Nb", "In", "In", "In", "Nb", "Nb", "Nb", "Nb", "Nb", "Nb", "In", "In", "In", "Nb", "Nb", "Nb", "Nb", "Nb", "Nb"], "cartesian_positions_angstrom": [[-4.69, -4.064, -15.542], [-8.677, -7.902, -15.314], [-0.476, -0.355, -15.277], [-1.355, -3.123, -14.524], [-6.579, -2.31, -14.548], [-9.613, -10.823, -14.332], [-3.718, -8.731, -14.216], [-3.71, -1.505, -14.312], [-6.696, -9.893, -14.208], [-2.552, -5.834, -14.274], [-5.714, -6.826, -14.137], [-7.506, -4.925, -14.108], [-1.56, -1.032, -12.858], [-5.081, -3.987, -12.809], [-9.537, -8.735, -12.526], [-11.451, -11.001, -12.394], [-7.729, -6.981, -12.285], [-2.456, -3.563, -12.209], [-5.232, -1.221, -12.158], [-3.974, -6.624, -12.128], [-5.546, -8.683, -11.999], [-7.569, -2.609, -11.958], [-10.049, -9.82, -10.181], [-6.054, -4.122, -10.177], [-5.987, -10.054, -10.019], [-4.133, -0.018, -10.138], [-7.872, -5.779, -10.087], [-1.757, -4.186, -9.952], [-3.908, -5.481, -9.967], [-7.995, -0.289, -9.948], [-10.09, -8.502, -8.067], [-6.037, -8.545, -8.049], [-5.942, -2.862, -8.018], [-1.994, -2.791, -7.955], [-3.993, -1.383, -8.072], [-8.035, -7.131, -8.051], [-4.058, -7.048, -8.059], [-7.963, -1.484, -7.9], [-8.019, -5.671, -6.015], [-10.024, -9.924, -6.015], [-4.01, -5.671, -6.015], [-6.015, -9.924, -6.015], [-4.01, 0.0, -6.015], [-6.015, -4.253, -6.015], [0.0, 0.0, -6.015], [-2.005, -4.253, -6.015], [-6.015, -2.835, -4.01], [-8.019, -7.088, -4.01], [-2.005, -2.835, -4.01], [-4.01, -7.088, -4.01], [-6.015, -8.506, -4.01], [-4.01, -1.418, -4.01], [-10.024, -8.506, -4.01], [-8.019, -1.418, -4.01], [-4.01, 0.0, -2.005], [-6.015, -4.253, -2.005], [0.0, 0.0, -2.005], [-2.005, -4.253, -2.005], [-4.01, -5.671, -2.005], [-6.015, -9.924, -2.005], [-8.019, -5.671, -2.005], [-10.024, -9.924, -2.005], [-6.015, -8.506, 0.0], [-4.01, -1.418, 0.0], [-10.024, -8.506, 0.0], [-8.019, -1.418, 0.0], [-2.005, -2.835, 0.0], [-4.01, -7.088, 0.0], [-6.015, -2.835, 0.0], [-8.019, -7.088, 0.0], [-4.01, -5.671, 2.005], [-6.015, -9.924, 2.005], [-8.019, -5.671, 2.005], [-10.024, -9.924, 2.005], [0.0, 0.0, 2.005], [-2.005, -4.253, 2.005], [-4.01, 0.0, 2.005], [-6.015, -4.253, 2.005], [-2.005, -2.835, 4.01], [-4.01, -7.088, 4.01], [-6.015, -2.835, 4.01], [-8.019, -7.088, 4.01], [-10.024, -8.506, 4.01], [-8.019, -1.418, 4.01], [-6.015, -8.506, 4.01], [-4.01, -1.418, 4.01], [0.0, 0.0, 6.015], [-2.005, -4.253, 6.015], [-4.01, 0.0, 6.015], [-6.015, -4.253, 6.015], [-8.019, -5.671, 6.015], [-10.024, -9.924, 6.015], [-4.01, -5.671, 6.015], [-6.015, -9.924, 6.015], [-8.019, -7.124, 7.994], [-3.944, -7.14, 8.006], [-8.069, -1.401, 8.025], [-4.022, -1.399, 8.047], [-6.059, -2.771, 7.953], [-5.965, -8.49, 8.004], [-9.975, -8.564, 8.056], [-2.053, -2.843, 8.067], [-6.108, -4.433, 9.733], [-3.911, 0.203, 9.889], [-8.244, -5.675, 9.936], [-7.891, 0.099, 9.945], [-4.072, -5.766, 9.993], [-5.906, -9.742, 10.096], [-2.16, -4.204, 10.154], [-9.956, -9.797, 10.238], [-5.873, -3.564, 11.892], [-7.323, -1.374, 11.912], [-8.729, -6.963, 11.965], [-2.906, -0.617, 12.088], [-4.598, -6.615, 12.337], [-6.431, -8.434, 12.281], [-9.383, -11.036, 12.664], [-2.23, -3.729, 12.657], [-3.654, -9.402, 13.876], [-0.887, -0.94, 14.007], [-7.688, -5.405, 13.933], [-8.719, -8.472, 14.05], [-3.879, -1.846, 14.225], [-2.556, -6.443, 13.987], [-4.762, -4.619, 14.086], [-6.734, -2.576, 14.173], [-6.786, -10.363, 14.205], [-1.661, -3.576, 15.248], [-5.608, -7.441, 15.097], [-5.748, 0.176, 15.329], [-7.717, -9.248, 16.663], [-3.663, -5.504, 16.545], [-7.772, -1.686, 16.674], [-4.794, -10.164, 16.526], [-8.783, -6.461, 16.488], [-4.849, -2.688, 16.745], [-10.69, -8.347, 16.516], [-6.633, -4.59, 16.521], [-2.65, -0.757, 16.674], [-5.691, 0.153, 17.952], [-5.665, -7.382, 17.786], [-1.71, -3.613, 17.926], [-2.631, -6.468, 19.106], [-6.651, -2.659, 19.219], [-6.652, -10.21, 19.212], [-3.726, -9.321, 19.139], [-7.706, -5.531, 19.091], [-3.707, -1.719, 19.262], [-8.823, -8.389, 19.202], [-4.778, -4.575, 19.109], [-0.806, -0.801, 19.232], [-5.723, 0.183, 20.577], [-5.713, -7.423, 20.384], [-1.648, -3.606, 20.439], [-7.738, -9.295, 21.799], [-3.689, -5.468, 21.635], [-7.731, -1.694, 21.781], [-4.8, -10.216, 21.812], [-8.753, -6.442, 21.661], [-4.804, -2.628, 21.808], [-10.64, -8.368, 21.68], [-6.643, -4.552, 21.701], [-2.617, -0.797, 21.844]]}, "structure_relaxed_in_r2scan": {"lattice_angstrom": [[-8.019, 0.0, 0.0], [-4.01, -11.341, 0.0], [-1.132, -3.319, 38.525]], "species": ["Nb", "Nb", "Nb", "Nb", "Ga", "Nb", "Nb", "Nb", "In", "In", "Nb", "Nb", "As", "Nb", "Ga", "Nb", "As", "Ga", "As", "As", "Ga", "Nb", "As", "As", "As", "Ga", "Ga", "As", "Ga", "Ga", "Ga", "Ga", "Ga", "Ga", "As", "As", "As", "As", "Ga", "As", "Ga", "As", "Ga", "As", "Ga", "As", "Ga", "As", "Ga", "As", "Ga", "As", "Ga", "As", "Ga", "As", "Ga", "As", "Ga", "As", "Ga", "As", "Ga", "As", "Ga", "As", "Ga", "As", "Ga", "As", "Ga", "As", "Ga", "As", "Ga", "As", "Ga", "As", "Ga", "As", "Ga", "As", "Ga", "As", "Ga", "As", "Ga", "As", "Ga", "As", "Ga", "As", "Ga", "As", "As", "As", "As", "As", "Ga", "Ga", "Ga", "Ga", "As", "Ga", "Ga", "Ga", "Ga", "As", "As", "As", "Ga", "As", "As", "As", "As", "Ga", "Nb", "Ga", "In", "Nb", "In", "Nb", "In", "Nb", "Nb", "Nb", "Nb", "Nb", "Nb", "Nb", "In", "In", "In", "Nb", "Nb", "Nb", "Nb", "Nb", "Nb", "Nb", "Nb", "Nb", "Nb", "Nb", "Nb", "In", "In", "In", "Nb", "Nb", "Nb", "Nb", "Nb", "Nb", "In", "In", "In", "Nb", "Nb", "Nb", "Nb", "Nb", "Nb"], "cartesian_positions_angstrom": [[-4.585, -4.069, -15.514], [-8.609, -7.917, -15.286], [-0.406, -0.334, -15.274], [-1.229, -3.121, -14.544], [-6.448, -2.233, -14.528], [-9.469, -10.796, -14.339], [-3.661, -8.792, -14.215], [-3.613, -1.482, -14.323], [-6.57, -9.852, -14.172], [-2.522, -5.808, -14.264], [-5.565, -6.805, -14.16], [-7.383, -4.856, -14.074], [-1.503, -1.021, -12.863], [-4.966, -4.004, -12.841], [-9.51, -8.728, -12.504], [-11.403, -11.0, -12.417], [-7.704, -6.948, -12.336], [-2.274, -3.588, -12.238], [-5.101, -1.185, -12.157], [-3.834, -6.811, -12.077], [-5.626, -8.608, -11.969], [-7.438, -2.526, -12.034], [-10.041, -9.798, -10.152], [-6.09, -4.099, -10.204], [-5.951, -10.042, -10.019], [-4.117, -0.002, -10.143], [-7.91, -5.764, -10.099], [-1.874, -4.251, -9.934], [-4.002, -5.516, -9.965], [-7.965, -0.312, -9.969], [-10.086, -8.481, -8.06], [-6.048, -8.552, -8.048], [-5.944, -2.881, -8.04], [-2.0, -2.79, -7.971], [-4.0, -1.383, -8.066], [-8.034, -7.118, -8.04], [-4.081, -7.059, -8.039], [-7.963, -1.489, -7.901], [-8.019, -5.671, -6.015], [-10.024, -9.924, -6.015], [-4.01, -5.671, -6.015], [-6.015, -9.924, -6.015], [-4.01, 0.0, -6.015], [-6.015, -4.253, -6.015], [0.0, 0.0, -6.015], [-2.005, -4.253, -6.015], [-6.015, -2.835, -4.01], [-8.019, -7.088, -4.01], [-2.005, -2.835, -4.01], [-4.01, -7.088, -4.01], [-6.015, -8.506, -4.01], [-4.01, -1.418, -4.01], [-10.024, -8.506, -4.01], [-8.019, -1.418, -4.01], [-4.01, 0.0, -2.005], [-6.015, -4.253, -2.005], [0.0, 0.0, -2.005], [-2.005, -4.253, -2.005], [-4.01, -5.671, -2.005], [-6.015, -9.924, -2.005], [-8.019, -5.671, -2.005], [-10.024, -9.924, -2.005], [-6.015, -8.506, 0.0], [-4.01, -1.418, 0.0], [-10.024, -8.506, 0.0], [-8.019, -1.418, 0.0], [-2.005, -2.835, 0.0], [-4.01, -7.088, 0.0], [-6.015, -2.835, 0.0], [-8.019, -7.088, 0.0], [-4.01, -5.671, 2.005], [-6.015, -9.924, 2.005], [-8.019, -5.671, 2.005], [-10.024, -9.924, 2.005], [0.0, 0.0, 2.005], [-2.005, -4.253, 2.005], [-4.01, 0.0, 2.005], [-6.015, -4.253, 2.005], [-2.005, -2.835, 4.01], [-4.01, -7.088, 4.01], [-6.015, -2.835, 4.01], [-8.019, -7.088, 4.01], [-10.024, -8.506, 4.01], [-8.019, -1.418, 4.01], [-6.015, -8.506, 4.01], [-4.01, -1.418, 4.01], [0.0, 0.0, 6.015], [-2.005, -4.253, 6.015], [-4.01, 0.0, 6.015], [-6.015, -4.253, 6.015], [-8.019, -5.671, 6.015], [-10.024, -9.924, 6.015], [-4.01, -5.671, 6.015], [-6.015, -9.924, 6.015], [-8.021, -7.121, 7.986], [-3.937, -7.126, 8.002], [-8.076, -1.404, 8.021], [-4.019, -1.402, 8.037], [-6.059, -2.775, 7.969], [-5.963, -8.474, 8.0], [-9.977, -8.562, 8.05], [-2.054, -2.85, 8.079], [-6.086, -4.448, 9.731], [-3.885, 0.222, 9.86], [-8.231, -5.676, 9.942], [-7.877, 0.124, 9.936], [-4.055, -5.802, 10.054], [-5.891, -9.71, 10.091], [-2.144, -4.208, 10.175], [-9.934, -9.784, 10.222], [-5.901, -3.53, 11.876], [-7.387, -1.369, 11.907], [-8.754, -7.016, 11.942], [-2.915, -0.636, 12.07], [-4.65, -6.66, 12.384], [-6.505, -8.447, 12.295], [-9.373, -11.12, 12.652], [-2.134, -3.876, 12.703], [-3.648, -9.469, 13.888], [-0.922, -0.987, 13.997], [-7.723, -5.461, 13.928], [-8.761, -8.54, 14.042], [-3.834, -1.9, 14.205], [-2.577, -6.486, 14.019], [-4.832, -4.632, 14.106], [-6.673, -2.585, 14.163], [-6.839, -10.395, 14.199], [-1.67, -3.656, 15.295], [-5.59, -7.469, 15.106], [-5.718, 0.126, 15.322], [-7.761, -9.237, 16.662], [-3.704, -5.527, 16.568], [-7.795, -1.699, 16.65], [-4.874, -10.144, 16.507], [-8.842, -6.456, 16.478], [-4.868, -2.709, 16.728], [-10.721, -8.35, 16.476], [-6.638, -4.617, 16.482], [-2.672, -0.757, 16.687], [-5.677, 0.126, 17.977], [-5.653, -7.391, 17.826], [-1.758, -3.616, 17.928], [-2.591, -6.491, 19.103], [-6.625, -2.662, 19.18], [-6.628, -10.213, 19.197], [-3.735, -9.349, 19.129], [-7.722, -5.552, 19.084], [-3.727, -1.749, 19.279], [-8.877, -8.455, 19.233], [-4.844, -4.606, 19.11], [-0.863, -0.835, 19.232], [-5.741, 0.132, 20.54], [-5.74, -7.464, 20.38], [-1.639, -3.634, 20.43], [-7.748, -9.331, 21.808], [-3.688, -5.51, 21.612], [-7.722, -1.731, 21.76], [-4.795, -10.275, 21.828], [-8.736, -6.471, 21.683], [-4.806, -2.668, 21.861], [-10.639, -8.377, 21.663], [-6.613, -4.569, 21.684], [-2.612, -0.84, 21.844]]}}, {"contact_face": "(110)", "contact_strains_percent": [6.8, 6.8], "area_angstrom2": 45.5, "formula": "As27Ga24In6Nb20", "electron_barrier_eV": 0.45, "hole_barrier_eV": 0.78, "interface_energy_J_per_m2": 0.36, "k_mesh": [6, 4, 1], "largest_force_eV_per_angstrom": 0.322, "relaxation_settled": true, "thickest_mixed_layer_angstrom": 1.2, "contact_atoms": 26, "contact_atoms_over_3.6_angstrom_from_the_semiconductors": 12, "structure_from_the_learned_potential": {"lattice_angstrom": [[0.0, 5.671, 0.0], [-8.019, 0.0, 0.0], [3.967, -2.3, 36.61]], "species": ["In", "In", "Nb", "Nb", "Nb", "Nb", "As", "Ga", "Nb", "As", "As", "As", "Ga", "Ga", "Ga", "Ga", "As", "As", "Ga", "As", "Ga", "As", "Ga", "As", "Ga", "As", "Ga", "As", "Ga", "As", "Ga", "As", "Ga", "As", "Ga", "As", "Ga", "As", "Ga", "As", "Ga", "As", "Ga", "As", "Ga", "As", "As", "As", "Ga", "Ga", "Ga", "Ga", "As", "As", "As", "As", "Ga", "Nb", "Nb", "Nb", "As", "In", "In", "Nb", "Nb", "Nb", "Nb", "Nb", "Nb", "In", "In", "Nb", "Nb", "Nb", "Nb", "Nb", "Nb"], "cartesian_positions_angstrom": [[-8.007, 3.612, -15.086], [-3.972, 1.036, -14.944], [-6.866, 0.71, -14.182], [-5.098, 3.747, -13.994], [-1.95, 5.278, -13.367], [-1.864, 2.404, -13.009], [-7.661, 4.603, -12.259], [-6.9, 2.302, -12.146], [-4.271, 1.331, -12.095], [-3.747, 4.04, -11.838], [-1.945, 1.487, -10.354], [-6.032, 1.437, -9.95], [-8.015, 5.63, -10.029], [-3.921, 5.599, -9.85], [-1.977, 2.742, -8.127], [-6.034, 2.869, -7.987], [-0.033, 4.236, -8.033], [-3.97, 4.189, -7.944], [-4.01, 0.0, -6.015], [-6.015, 1.418, -6.015], [0.0, 0.0, -6.015], [-2.005, 1.418, -6.015], [-2.005, 2.835, -4.01], [-4.01, 4.253, -4.01], [-6.015, 2.835, -4.01], [0.0, 4.253, -4.01], [0.0, 0.0, -2.005], [-2.005, 1.418, -2.005], [-4.01, 0.0, -2.005], [-6.015, 1.418, -2.005], [-6.015, 2.835, 0.0], [0.0, 4.253, 0.0], [-2.005, 2.835, 0.0], [-4.01, 4.253, 0.0], [-4.01, 0.0, 2.005], [-6.015, 1.418, 2.005], [0.0, 0.0, 2.005], [-2.005, 1.418, 2.005], [-2.005, 2.835, 4.01], [-4.01, 4.253, 4.01], [-6.015, 2.835, 4.01], [0.0, 4.253, 4.01], [0.0, 0.0, 6.015], [-2.005, 1.418, 6.015], [-4.01, 0.0, 6.015], [-6.015, 1.418, 6.015], [-3.985, 4.234, 7.973], [-0.031, 4.247, 8.033], [-6.028, 2.867, 7.997], [-2.001, 2.787, 8.084], [-3.944, 5.735, 9.875], [-0.06, 5.7, 9.996], [-6.023, 1.348, 9.925], [-2.001, 1.511, 10.338], [-3.965, 4.09, 11.665], [-0.036, 4.189, 11.963], [-6.104, 2.654, 11.929], [-2.068, 2.801, 12.805], [-2.177, 5.605, 12.932], [-5.185, 4.401, 13.917], [-6.656, 1.34, 14.038], [-3.911, 1.526, 14.663], [-0.134, 4.26, 14.761], [-1.046, 1.418, 15.317], [-3.022, 4.352, 15.381], [-6.002, 5.728, 16.393], [-6.02, 2.91, 16.362], [-1.119, 4.347, 17.45], [-2.925, 1.446, 17.417], [-8.035, 1.492, 18.1], [-4.032, 4.295, 18.148], [-5.139, 1.483, 18.837], [-6.955, 4.294, 18.925], [-1.966, 5.7, 19.874], [-2.022, 2.885, 19.921], [-5.089, 4.25, 20.883], [-6.984, 1.567, 20.909]]}, "structure_relaxed_in_r2scan": {"lattice_angstrom": [[0.0, 5.671, 0.0], [-8.019, 0.0, 0.0], [3.994, -2.413, 36.606]], "species": ["In", "In", "Nb", "Nb", "Nb", "Nb", "As", "Ga", "Nb", "As", "As", "As", "Ga", "Ga", "Ga", "Ga", "As", "As", "Ga", "As", "Ga", "As", "Ga", "As", "Ga", "As", "Ga", "As", "Ga", "As", "Ga", "As", "Ga", "As", "Ga", "As", "Ga", "As", "Ga", "As", "Ga", "As", "Ga", "As", "Ga", "As", "As", "As", "Ga", "Ga", "Ga", "Ga", "As", "As", "As", "As", "Ga", "Nb", "Nb", "Nb", "As", "In", "In", "Nb", "Nb", "Nb", "Nb", "Nb", "Nb", "In", "In", "Nb", "Nb", "Nb", "Nb", "Nb", "Nb"], "cartesian_positions_angstrom": [[-8.017, 3.624, -15.087], [-3.976, 1.026, -14.926], [-6.863, 0.72, -14.185], [-5.052, 3.779, -13.964], [-1.94, 5.27, -13.407], [-1.861, 2.365, -12.973], [-7.662, 4.654, -12.252], [-6.909, 2.334, -12.168], [-4.25, 1.39, -12.084], [-3.701, 4.051, -11.81], [-1.945, 1.462, -10.319], [-6.049, 1.436, -9.965], [-8.016, 5.605, -10.008], [-3.932, 5.58, -9.864], [-1.986, 2.73, -8.14], [-6.033, 2.861, -7.999], [-0.033, 4.22, -8.004], [-3.974, 4.187, -7.936], [-4.01, 0.0, -6.015], [-6.015, 1.418, -6.015], [0.0, 0.0, -6.015], [-2.005, 1.418, -6.015], [-2.005, 2.835, -4.01], [-4.01, 4.253, -4.01], [-6.015, 2.835, -4.01], [0.0, 4.253, -4.01], [0.0, 0.0, -2.005], [-2.005, 1.418, -2.005], [-4.01, 0.0, -2.005], [-6.015, 1.418, -2.005], [-6.015, 2.835, 0.0], [0.0, 4.253, 0.0], [-2.005, 2.835, 0.0], [-4.01, 4.253, 0.0], [-4.01, 0.0, 2.005], [-6.015, 1.418, 2.005], [0.0, 0.0, 2.005], [-2.005, 1.418, 2.005], [-2.005, 2.835, 4.01], [-4.01, 4.253, 4.01], [-6.015, 2.835, 4.01], [0.0, 4.253, 4.01], [0.0, 0.0, 6.015], [-2.005, 1.418, 6.015], [-4.01, 0.0, 6.015], [-6.015, 1.418, 6.015], [-3.987, 4.23, 7.953], [-0.03, 4.262, 8.028], [-6.032, 2.872, 8.013], [-1.996, 2.789, 8.099], [-3.925, 5.771, 9.829], [-0.028, 5.72, 10.01], [-5.996, 1.396, 9.973], [-1.988, 1.537, 10.325], [-3.937, 4.189, 11.64], [-0.035, 4.191, 11.946], [-6.046, 2.644, 12.042], [-2.088, 2.836, 12.845], [-2.138, 5.648, 12.957], [-5.124, 4.496, 13.859], [-6.778, 1.268, 14.084], [-3.983, 1.585, 14.631], [-0.088, 4.248, 14.746], [-1.098, 1.417, 15.368], [-3.032, 4.392, 15.357], [-5.947, 5.75, 16.421], [-6.037, 2.901, 16.412], [-1.056, 4.336, 17.423], [-2.932, 1.439, 17.361], [-8.047, 1.47, 18.13], [-3.997, 4.289, 18.147], [-5.129, 1.525, 18.828], [-6.986, 4.241, 18.92], [-1.942, 5.62, 19.916], [-2.029, 2.851, 19.944], [-5.058, 4.132, 20.883], [-7.001, 1.452, 20.909]]}}], "notes_on_the_results": {"notes": ["in cell 4 the two interfaces together are rich in the semiconductor's anions, as the search could choose among a face's endings and add atoms; a real contact with fewer to draw on could have another barrier", "the chemical potentials given are in the middle of the range that the two crystals allow; the search could add or remove atoms at those, as if from a reservoir, and the interface energy includes what that gained; had the two crystals been their only source, with pure elements left over, the same cells would give about 0.6 J/m², or less if those elements reacted in turn", "in 2 of its 4 cells the two crystals have mixed, so the interface isn't abrupt: the barrier there is that of the mixed layer found, and not of the contact's own crystal and face, and the interface energy includes the heat of that reaction, as far as this thin cell and short search let it go", "the calculated gap is 0.2 to 0.4 eV narrower than the measured one"]}, "run_times": ["structure search with the learned potential PET-MAD, 4 runs (77 to 167 atoms): 314 to 707 s each on 16 vCPUs (AMD EPYC).", "r²SCAN relaxation in our DFT code, 4 runs (77 to 167 atoms): 70 to 631 s each on 16 vCPUs (AMD EPYC, Intel Xeon).", "r²SCAN single point in our DFT code (116 atoms): 599 s on 16 vCPUs (AMD EPYC).", "r²SCAN single point in our DFT code, 2 runs (163 to 167 atoms): 118 to 156 s each on 60 vCPUs (AMD EPYC).", "r²SCAN single point in our DFT code (77 atoms): 110 s on 16 vCPUs (AMD EPYC)."]}